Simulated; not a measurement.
{"formula": "MnFeCuGe2", "space_group": "Pmma", "property": "orbital make-up of the electronic states", "method": {"name": "r²SCAN, with Löwdin's projections of the states", "program": "our DFT code", "known_error": "In our tests on 61 crystals, our DFT code and VASP agreed within 0.05 eV on a centre and 1 point on a share nine times in ten, but another choice of orbitals often changes a share by 10 to 60% of itself, and typically moves a centre by 0.1 eV, or by 0.3 for an early metal's d and 0.7 for a metal's p."}, "notes": ["Our DFT code projects the states on free atoms' orbitals, made orthogonal by Löwdin's method, and our own script averages over energy, so counts and shares are approximate.", "A shell's centre is the mean energy of the middle 80% of its filled states, over all its element's atoms, and its marks are the means around their 10% and 90% points. Its count includes its share of the bonds, so a formally empty shell has one too.", "Energies are from the Fermi level, and states are counted down to −12 eV, or −17 for Ge 4s and Ge 4p. A shell may have gaps between its marks, so its centre is a mean and needn't be a level. Weight in a distant band can pull a mark far out, and the centre too.", "Densities of states are of both spins, and are converged to about 5%, except beside narrow peaks and in dips. Those at the Fermi level are averaged over about 0.1 eV, so beside a steep edge they take in its tail.", "The rest of the states lies in shells that aren't named, such as most elements' outer s, or in no orbital, as between the atoms. Most metals' empty p shells aren't projected on, so their neighbours' counts and shares take in part of that weight.", "The remaining notes are on the crystal's structure and ground state.", "r²SCAN puts the magnetic metals Cr, Fe and Co too low in energy beside many of their compounds, so one that has been made can seem unstable, most of all where that element is among its competing phases.", "r²SCAN can give a metal moments that are too large, or that the real one lacks, and can choose the wrong order."], "structure": {"cell": {"a": 5.078, "b": 4.032, "c": 6.786}, "sites": [["Mn", "2a", 0, 0, 0], ["Fe", "2e", 0.25, 0, 0.3333], ["Cu", "2d", 0, 0.5, 0.5], ["Ge", "2e", 0.25, 0, 0.6843], ["Ge", "2f", 0.25, 0.5, 0.1303]], "relaxed_in": "r²SCAN", "starting_structure": "a calculated one, made by putting other elements into a structure from the Materials Project or the Crystallography Open Database and relaxing it with the learned potential PET-OMat"}, "values": {"filled_shells": {"Mn 3d": {"electrons_per_atom": 5.8, "centre_eV": -2.6, "lower_mark_eV": -4.8, "upper_mark_eV": -0.9}, "Fe 3d": {"electrons_per_atom": 6.9, "centre_eV": -2.74, "lower_mark_eV": -4.9, "upper_mark_eV": -0.8}, "Cu 3d": {"electrons_per_atom": 9.7, "centre_eV": -3.37, "lower_mark_eV": -4.6, "upper_mark_eV": -2.2}, "Ge 4s": {"electrons_per_atom": 1.5, "centre_eV": -9.35, "lower_mark_eV": -11.2, "upper_mark_eV": -4.3}, "Ge 4p": {"electrons_per_atom": 3.1, "centre_eV": -3.89, "lower_mark_eV": -7.0, "upper_mark_eV": -1.2}}, "states_at_the_fermi_level_per_eV_per_atom": 0.45, "mean_states_per_eV_per_atom_in_ranges_from_the_fermi_level": {"−1.5 to 0 eV": 0.58, "−0.3 to 0 eV": 0.4, "0 to 0.3 eV": 0.47, "0 to 1.5 eV": 0.6}, "shares_at_the_fermi_level_percent": {"Fe 3d": 39, "Mn 3d": 26, "Ge 4p": 19, "Cu 3d": 4, "Ge 4s": 3, "the rest": 7}, "states_at_the_fermi_level_per_eV_per_atom_of_its_element": {"Mn 3d": 0.59, "Fe 3d": 0.89, "Cu 3d": 0.098, "Ge 4s": 0.04, "Ge 4p": 0.22}}, "ground_state": {"method": "r²SCAN", "program": "our DFT code", "energy_above_hull_meV_per_atom": 72, "magnetic_order": "ferromagnetic"}, "notes_on_the_results": {"notes": ["Within 1.5 eV of the Fermi level the density of states, per eV and atom and averaged over about 0.1 eV, is highest (0.93) at −1.05 eV. Within 1.5 eV of the Fermi level it is lowest (0.32) at −0.35 eV."]}, "run_times": {"this_property": ["Our DFT code, r²SCAN single point with density of states (10 atoms, 378 k-points, 2,080-point k-mesh for the density of states, spin-polarised): 73 s on 16 vCPUs (AMD EPYC)."]}}